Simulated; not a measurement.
{"formula": "ZnAlSn2As4", "space_group": "I-42m", "property": "orbital make-up of the electronic states", "method": {"name": "r²SCAN+rVV10, with Löwdin's projections of the states", "program": "our DFT code", "known_error": "In our tests on 61 crystals, our DFT code and VASP agreed within 0.05 eV on a centre and 1 point on a share nine times in ten, but another choice of orbitals often changes a share by 10 to 60% of itself, and typically moves a centre by 0.1 eV, or by 0.3 for an early metal's d and 0.7 for a metal's p."}, "notes": ["Our DFT code projects the states on free atoms' orbitals, made orthogonal by Löwdin's method, and our own script averages over energy, so counts and shares are approximate.", "A shell's centre is the mean energy of the middle 80% of its filled states, over all its element's atoms, and its marks are the means around their 10% and 90% points. Its count includes its share of the bonds, so a formally empty shell has one too.", "In our tests against measurement (in arXiv:1505.05245 and arXiv:2007.11150), r²SCAN put the d states of Zn and Cd 1.6 to 3.2 eV too high.", "Energies are from the Fermi level, and states are counted down to −17 eV. A shell may have gaps between its marks, so its centre is a mean and needn't be a level. Weight in a distant band can pull a mark far out, and the centre too.", "Densities of states are of both spins, and are converged to about 5%, except beside narrow peaks and in dips. Those at the Fermi level are averaged over about 0.1 eV, so beside a steep edge they take in its tail.", "The rest of the states lies in shells that aren't named, such as most elements' outer s, or in no orbital, as between the atoms. Most metals' empty p shells aren't projected on, so their neighbours' counts and shares take in part of that weight.", "These states are calculated without spin–orbit coupling, which would split Sn 5p."], "values": {"filled_shells": {"Zn 3d": {"electrons_per_atom": 10.0, "centre_eV": -8.29, "lower_mark_eV": -8.6, "upper_mark_eV": -7.9}, "Al 3p": {"electrons_per_atom": 1.8, "centre_eV": null, "lower_mark_eV": null, "upper_mark_eV": -2.8}, "Sn 5s": {"electrons_per_atom": 1.4, "centre_eV": -8.56, "lower_mark_eV": -13.1, "upper_mark_eV": -3.0}, "Sn 5p": {"electrons_per_atom": 2.2, "centre_eV": null, "lower_mark_eV": null, "upper_mark_eV": -2.6}, "As 4s": {"electrons_per_atom": 1.6, "centre_eV": -12.19, "lower_mark_eV": -13.4, "upper_mark_eV": -6.7}, "As 4p": {"electrons_per_atom": 3.9, "centre_eV": -4.21, "lower_mark_eV": -7.6, "upper_mark_eV": -2.4}}, "states_at_the_fermi_level_per_eV_per_atom": 0.3, "mean_states_per_eV_per_atom_in_ranges_from_the_fermi_level": {"−1.5 to 0 eV": 0.083, "−0.3 to 0 eV": 0.26, "0 to 0.3 eV": 0.41, "0 to 1.5 eV": 0.5}, "shares_at_the_fermi_level_percent": {"As 4p": 38, "Sn 5s": 22, "Sn 5p": 18, "As 4s": 9, "Al 3p": 5, "the rest": 7}, "states_at_the_fermi_level_per_eV_per_atom_of_its_element": {"Zn 3d": 0.006, "Al 3p": 0.13, "Sn 5s": 0.26, "Sn 5p": 0.22, "As 4s": 0.058, "As 4p": 0.23}}, "structure": {"cell": {"a": 5.948, "c": 11.697}, "sites": [["Zn", "2a", 0, 0, 0], ["Al", "2b", 0, 0, 0.5], ["Sn", "4d", 0, 0.5, 0.25], ["As", "8i", 0.2496, 0.2496, 0.3893]], "relaxed_in": "r²SCAN+rVV10", "starting_structure": "a calculated one from the Alexandria database"}, "ground_state": {"method": "r²SCAN+rVV10", "program": "our DFT code", "energy_above_hull_meV_per_atom": 90, "magnetic_order": "none"}, "notes_on_the_results": {"notes": ["Part of Al 3p lies far down, among the s bands, which pull its lower mark down to −12.8 eV, and can pull its centre too, which comes out at −6.44 eV, so neither is given as a value.", "Part of Sn 5p lies far down, among the s bands, which pull its lower mark down to −12.5 eV, and can pull its centre too, which comes out at −5.23 eV, so neither is given as a value.", "Within 1.5 eV of the Fermi level the density of states, per eV and atom and averaged over about 0.1 eV, is highest (0.68) at the upper end of that range. Unaveraged, it is under 0.002, as in a gap or a very light band, from about −1.68 to −1.13 eV.", "The remaining notes are on the crystal's structure and ground state.", "The crystal's relaxation began in space group Fmm2 with 8 atoms in the primitive cell, and ended within 0.03 Å of the higher symmetry of space group I-42m."]}, "run_times": {"this_property": ["Our DFT code, r²SCAN+rVV10 single point with density of states (8 atoms, 7×7×7 k-mesh, 13×13×13 k-mesh for the density of states): 48 s on 16 vCPUs (AMD EPYC)."]}}